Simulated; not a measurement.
{"material": "amorphous Al₀.₆Ti₀.₄O₁.₇ on GaSb", "family": "amorphous insulators on silicon, germanium and other cubic channels", "design": {"channel": "GaSb", "host": "Al", "guest": "Ti", "share": 0.4, "nitrogen": 0}, "what": "one periodic stack of amorphous Al₀.₆Ti₀.₄O₁.₇ and GaSb(001), with two interfaces", "formula": "Al38Ga48Ti25O119Sb40", "method": "A stack is periodic, with two abrupt interfaces on GaSb(001), and has no native oxide, interlayer, hydrogen or fixed charge. Both of the channel's faces end in Ga. The insulator has just enough extra anions to take the electrons of the faces' cut bonds. The insulator was melted and quenched between the faces by the learned potential PET-MAD, with every mass set to 25 u, under restraints that keep the channel whole, its back bonds free of anions, the anions apart and the film unpolarised. Then r²SCAN relaxed it for up to about eight steps at one k-point, with the channel's inner planes held, and lined up the two sides by the potentials at their atoms. The insulator's edges are medians over 6 cells of the glass alone, which PET-MAD quenched and r²SCAN relaxed. They are from PBE0 with 1/ε∞ of exact exchange, in one snapshot of PET-MAD's zero-point and 300 K vibrations. The channel's edges are HSE06's at r²SCAN's lattice, with the valence edge raised as spin–orbit coupling raises r²SCAN's. The code is our DFT code, but for the channel's lattice and spin–orbit shift and the glass's ε∞, which are VASP's.", "check_against_measurements": {"summary": "This method failed its check, against internal photoemission from one group on 12 channels and photoemission from seven groups on silicon. Between channels, a change in the insulator's conduction edge over the channel's valence edge was 0.68 eV off (root mean square), where 0.5 was allowed and predicting no change gives 0.70. A change of insulator was 0.69 eV off for electrons, against 0.64, and 0.87 for holes, against 0.92. Without silica, both were about twice as far off as predicting no change. Against internal photoemission, the conduction edges of insulators other than silica lay 0.5 eV too low on silicon, on average, and 0.5 eV too high on germanium. Barriers for holes were 0.7 eV too high on average, and Al₂O₃'s and HfO₂'s on silicon 0.9 to 2.3 eV too high. Nine of the alloy channels weren't compared, SiGe among them. The channel's gap, which the barrier for electrons subtracts, is unchecked, as are the density, the permittivity and the bonds.", "properties": {}}, "caveats": ["The potential feels no long-range field, and it sets where the ions near the interface end up, and so the interface's dipole. Melting eight pairs again in r²SCAN moved their mean barriers by up to 0.7 eV, and the standard errors leave that out.", "A stack has a gap if r²SCAN gives it over 0.3 eV at its one k-point. The others are averaged in, and the mean is unsound if they are the majority.", "By our own rule, a cell is partly crystallised if its cations' strongest Bragg peak is over half a perfect crystal's. Glassy ones have 0.15 to 0.4 of it, and some lie between.", "The hybrid's gaps of these glasses can miss those of real films by about 2 eV either way. Silica's is 9.9 eV against a measured 8.9 (Afanas'ev and Stesmans, 2000)."], "against_photoemission": "This very pair wasn't compared. In the check's Al₂O₃ on GaSb, the insulator's conduction edge over the channel's valence edge is within 0.1 eV of one group's measured value, and the barrier for holes is 1.14 eV above what follows from that group's gap of the insulator. This design may miss by another amount.", "this_stack": {"electron_barrier_ev": 1.438, "hole_barrier_ev": 3.897, "r2scan_gap_at_one_k_point_ev": 1.009}, "mean_of_all_stacks": {"electron_barrier_ev": 1.525, "hole_barrier_ev": 3.812, "percent_with_a_gap": 100.0}, "partly_crystallised": false, "strongest_bragg_peak_of_the_cations": 0.173, "mean_atom_of_the_channel_faces": {"bonds_to_insulator_anions": 2.0, "bonds_to_insulator_cations": 0.125, "bonds_along_the_face": 0.0, "share_with_under_four_bonds": 0.062}, "largest_force_left_ev_angstrom": 0.09, "quench_ps": 14.1, "structure_from_learned_potential": {"lattice_angstrom": [[12.272, 0.0, 0.0], [0.0, 12.272, 0.0], [0.0, 0.0, 33.14]], "sites_fractional": [["Ga", 0.9416, 0.9491, 0.4615], ["Ga", 0.2498, 0.2868, 0.4742], ["Ga", 0.9513, 0.4718, 0.4629], ["Ga", 0.2504, 0.7203, 0.4724], ["Ga", 0.4776, 0.9964, 0.4378], ["Ga", 0.764, 0.259, 0.4684], ["Ga", 0.4724, 0.4701, 0.4582], ["Ga", 0.7402, 0.7616, 0.4636], ["Sb", 0.1158, 0.3786, 0.4208], ["Sb", 0.3518, 0.1504, 0.4159], ["Sb", 0.1228, 0.8636, 0.4245], ["Sb", 0.3744, 0.6248, 0.4173], ["Sb", 0.6267, 0.3665, 0.4181], ["Sb", 0.8713, 0.1218, 0.4189], ["Sb", 0.6299, 0.8767, 0.4096], ["Sb", 0.8603, 0.6244, 0.4177], ["Ga", 0.9995, 0.2464, 0.3724], ["Ga", 0.241, 0.9955, 0.3737], ["Ga", 0.0009, 0.7465, 0.3735], ["Ga", 0.2454, 0.4999, 0.3718], ["Ga", 0.4981, 0.2499, 0.3703], ["Ga", 0.7534, 0.0066, 0.3682], ["Ga", 0.4983, 0.7484, 0.3693], ["Ga", 0.7451, 0.4968, 0.3707], ["Sb", 0.125, 0.125, 0.324], ["Sb", 0.375, 0.375, 0.324], ["Sb", 0.125, 0.625, 0.324], ["Sb", 0.375, 0.875, 0.324], ["Sb", 0.625, 0.125, 0.324], ["Sb", 0.875, 0.375, 0.324], ["Sb", 0.625, 0.625, 0.324], ["Sb", 0.875, 0.875, 0.324], ["Ga", 0.0, 0.0, 0.2777], ["Ga", 0.25, 0.25, 0.2777], ["Ga", 0.0, 0.5, 0.2777], ["Ga", 0.25, 0.75, 0.2777], ["Ga", 0.5, 0.0, 0.2777], ["Ga", 0.75, 0.25, 0.2777], ["Ga", 0.5, 0.5, 0.2777], ["Ga", 0.75, 0.75, 0.2777], ["Sb", 0.125, 0.375, 0.2314], ["Sb", 0.375, 0.125, 0.2314], ["Sb", 0.125, 0.875, 0.2314], ["Sb", 0.375, 0.625, 0.2314], ["Sb", 0.625, 0.375, 0.2314], ["Sb", 0.875, 0.125, 0.2314], ["Sb", 0.625, 0.875, 0.2314], ["Sb", 0.875, 0.625, 0.2314], ["Ga", 0.0, 0.25, 0.1852], ["Ga", 0.25, 0.0, 0.1852], ["Ga", 0.0, 0.75, 0.1852], ["Ga", 0.25, 0.5, 0.1852], ["Ga", 0.5, 0.25, 0.1852], ["Ga", 0.75, 0.0, 0.1852], ["Ga", 0.5, 0.75, 0.1852], ["Ga", 0.75, 0.5, 0.1852], ["Sb", 0.125, 0.125, 0.1389], ["Sb", 0.375, 0.375, 0.1389], ["Sb", 0.125, 0.625, 0.1389], ["Sb", 0.375, 0.875, 0.1389], ["Sb", 0.625, 0.125, 0.1389], ["Sb", 0.875, 0.375, 0.1389], ["Sb", 0.625, 0.625, 0.1389], ["Sb", 0.875, 0.875, 0.1389], ["Ga", 0.0059, 0.9936, 0.0897], ["Ga", 0.244, 0.257, 0.0936], ["Ga", 0.0105, 0.4937, 0.0919], ["Ga", 0.2423, 0.7574, 0.0913], ["Ga", 0.507, 0.9975, 0.0922], ["Ga", 0.748, 0.2517, 0.0924], ["Ga", 0.5096, 0.4985, 0.0908], ["Ga", 0.7467, 0.7537, 0.091], ["Sb", 0.1426, 0.3848, 0.0427], ["Sb", 0.3815, 0.1375, 0.0526], ["Sb", 0.1261, 0.8729, 0.037], ["Sb", 0.3876, 0.6437, 0.051], ["Sb", 0.6404, 0.3776, 0.0409], ["Sb", 0.8812, 0.1325, 0.0488], ["Sb", 0.633, 0.8868, 0.0415], ["Sb", 0.8802, 0.6213, 0.0505], ["Ga", 0.0055, 0.2501, 0.0002], ["Ga", 0.2449, 0.045, 0.0035], ["Ga", 0.007, 0.7087, 0.9952], ["Ga", 0.3014, 0.512, 0.9991], ["Ga", 0.4679, 0.287, 0.0046], ["Ga", 0.7442, 0.0398, 0.9981], ["Ga", 0.4781, 0.7842, 0.9999], ["Ga", 0.8137, 0.4713, 0.9981], ["O", 0.2617, 0.7179, 0.6823], ["O", 0.9104, 0.1147, 0.873], ["O", 0.271, 0.0812, 0.945], ["Al", 0.2517, 0.5522, 0.9106], ["O", 0.3268, 0.7593, 0.5235], ["O", 0.889, 0.7325, 0.957], ["Ti", 0.9934, 0.5451, 0.6328], ["O", 0.943, 0.9582, 0.808], ["Ti", 0.077, 0.993, 0.5451], ["Al", 0.2716, 0.8451, 0.6589], ["O", 0.6944, 0.2044, 0.5125], ["O", 0.6671, 0.2898, 0.7573], ["Ti", 0.5906, 0.4207, 0.775], ["O", 0.9758, 0.5128, 0.5167], ["O", 0.6271, 0.3495, 0.6744], ["O", 0.35, 0.8249, 0.614], ["Ti", 0.9099, 0.174, 0.6966], ["O", 0.9646, 0.5307, 0.9101], ["Ti", 0.9008, 0.4057, 0.5468], ["O", 0.84, 0.5833, 0.7823], ["O", 0.6892, 0.9757, 0.8478], ["Al", 0.2194, 0.7613, 0.8523], ["Al", 0.8, 0.2632, 0.7814], ["O", 0.3487, 0.5977, 0.6241], ["O", 0.3182, 0.9482, 0.6936], ["O", 0.7396, 0.9698, 0.6576], ["Ti", 0.3443, 0.9063, 0.5204], ["Ti", 0.5345, 0.7582, 0.7344], ["O", 0.3915, 0.8738, 0.9703], ["O", 0.8022, 0.1342, 0.7998], ["O", 0.8623, 0.9016, 0.8739], ["Ti", 0.1605, 0.4311, 0.7902], ["Al", 0.7341, 0.505, 0.5929], ["O", 0.4751, 0.9119, 0.8236], ["O", 0.0347, 0.2885, 0.6853], ["O", 0.7705, 0.5369, 0.8676], ["Al", 0.0311, 0.6036, 0.8708], ["O", 0.0795, 0.6676, 0.7327], ["Al", 0.4979, 0.251, 0.8524], ["O", 0.5646, 0.3707, 0.8384], ["Al", 0.1085, 0.7846, 0.7639], ["O", 0.6332, 0.9738, 0.5932], ["Al", 0.1209, 0.9029, 0.8982], ["O", 0.858, 0.3667, 0.4896], ["Ti", 0.885, 0.8651, 0.928], ["Al", 0.2735, 0.2052, 0.7408], ["O", 0.6647, 0.7297, 0.7514], ["O", 0.9426, 0.0796, 0.735], ["Al", 0.7211, 0.8773, 0.6182], ["O", 0.2048, 0.9553, 0.5241], ["Ti", 0.5847, 0.4834, 0.6817], ["O", 0.4893, 0.0091, 0.6464], ["O", 0.5177, 0.9076, 0.7276], ["O", 0.1655, 0.114, 0.7383], ["O", 0.6356, 0.5024, 0.7318], ["O", 0.9838, 0.0228, 0.5078], ["O", 0.0001, 0.7389, 0.7931], ["O", 0.6346, 0.5452, 0.808], ["O", 0.0265, 0.8796, 0.9367], ["O", 0.0784, 0.1372, 0.8132], ["O", 0.9598, 0.0879, 0.6521], ["O", 0.8414, 0.8563, 0.4805], ["Al", 0.6291, 0.4911, 0.8582], ["O", 0.6172, 0.7371, 0.8399], ["Al", 0.8562, 0.494, 0.8249], ["Ti", 0.3944, 0.1333, 0.9186], ["O", 0.2865, 0.2949, 0.6946], ["O", 0.7642, 0.2313, 0.9197], ["O", 0.8037, 0.778, 0.817], ["O", 0.248, 0.5405, 0.7958], ["O", 0.4355, 0.4661, 0.6806], ["O", 0.4496, 0.7124, 0.7786], ["O", 0.4619, 0.1947, 0.9596], ["O", 0.8243, 0.0017, 0.9481], ["Ti", 0.2331, 0.3391, 0.8849], ["O", 0.1345, 0.1481, 0.993], ["Al", 0.1228, 0.2515, 0.5654], ["Ti", 0.4558, 0.0266, 0.7066], ["Ti", 0.1698, 0.2603, 0.6614], ["O", 0.455, 0.4012, 0.7588], ["O", 0.1325, 0.2319, 0.8979], ["O", 0.4393, 0.9576, 0.5568], ["O", 0.8194, 0.8039, 0.5967], ["O", 0.1701, 0.6351, 0.8785], ["Al", 0.4541, 0.4654, 0.9299], ["Al", 0.9553, 0.7835, 0.593], ["Ti", 0.5858, 0.6991, 0.9128], ["O", 0.623, 0.707, 0.4889], ["O", 0.2839, 0.543, 0.7176], ["O", 0.8204, 0.365, 0.8154], ["Al", 0.373, 0.6066, 0.6772], ["O", 0.0816, 0.5028, 0.5832], ["O", 0.6, 0.7939, 0.6248], ["Ti", 0.0708, 0.025, 0.6301], ["O", 0.3891, 0.9183, 0.4698], ["O", 0.216, 0.6423, 0.5721], ["Al", 0.3457, 0.702, 0.5823], ["Al", 0.3841, 0.8775, 0.9183], ["O", 0.4013, 0.4059, 0.9792], ["O", 0.9356, 0.7077, 0.8753], ["O", 0.3453, 0.4494, 0.8913], ["O", 0.7683, 0.1766, 0.6831], ["O", 0.2551, 0.8481, 0.8969], ["Al", 0.1241, 0.1339, 0.9394], ["O", 0.8761, 0.5042, 0.5948], ["O", 0.1084, 0.0414, 0.8968], ["O", 0.7312, 0.7567, 0.9054], ["Ti", 0.0344, 0.04, 0.775], ["Al", 0.572, 0.6315, 0.5272], ["Al", 0.3495, 0.413, 0.722], ["Ti", 0.5378, 0.0239, 0.8473], ["Ti", 0.6487, 0.259, 0.56], ["O", 0.5478, 0.5562, 0.897], ["O", 0.1527, 0.6213, 0.4905], ["Ti", 0.6479, 0.0769, 0.6454], ["O", 0.4358, 0.0011, 0.8963], ["O", 0.0089, 0.7326, 0.5473], ["O", 0.7408, 0.383, 0.5642], ["O", 0.1609, 0.4406, 0.9245], ["Al", 0.3237, 0.6603, 0.7943], ["O", 0.3542, 0.6993, 0.8452], ["O", 0.5573, 0.1642, 0.8905], ["O", 0.1783, 0.1134, 0.6592], ["O", 0.676, 0.61, 0.5638], ["Al", 0.0394, 0.4814, 0.9518], ["O", 0.1129, 0.9195, 0.7463], ["Al", 0.9678, 0.3962, 0.7147], ["Ti", 0.4995, 0.9154, 0.6048], ["O", 0.2501, 0.3356, 0.7637], ["O", 0.5732, 0.1293, 0.6948], ["Al", 0.4785, 0.7721, 0.8347], ["O", 0.4994, 0.1405, 0.8186], ["O", 0.5022, 0.5127, 0.5124], ["Al", 0.422, 0.4029, 0.5353], ["O", 0.5617, 0.7012, 0.9641], ["O", 0.1978, 0.2459, 0.5219], ["Al", 0.6561, 0.2419, 0.707], ["Al", 0.8317, 0.0361, 0.8351], ["O", 0.4866, 0.6807, 0.569], ["O", 0.1021, 0.1097, 0.5807], ["O", 0.1663, 0.3682, 0.8401], ["O", 0.2212, 0.7606, 0.7949], ["O", 0.3867, 0.1212, 0.739], ["O", 0.0907, 0.8382, 0.8529], ["Al", 0.7193, 0.6711, 0.7955], ["O", 0.3609, 0.2407, 0.8783], ["O", 0.6537, 0.1467, 0.981], ["O", 0.6445, 0.5493, 0.6331], ["Al", 0.7253, 0.8318, 0.8559], ["O", 0.4827, 0.793, 0.8946], ["O", 0.092, 0.599, 0.975], ["O", 0.0407, 0.4662, 0.7535], ["Al", 0.865, 0.1338, 0.9233], ["O", 0.5145, 0.3134, 0.5561], ["O", 0.6665, 0.181, 0.6061], ["O", 0.9311, 0.4928, 0.6789], ["O", 0.0039, 0.5313, 0.8255], ["O", 0.3438, 0.5817, 0.9489], ["Al", 0.9429, 0.8154, 0.834], ["O", 0.4959, 0.6707, 0.691], ["O", 0.3746, 0.3704, 0.4851], ["O", 0.1428, 0.5259, 0.6557], ["Al", 0.5944, 0.6646, 0.6051], ["Al", 0.9831, 0.6044, 0.7731], ["O", 0.9934, 0.6883, 0.6308], ["O", 0.9814, 0.1786, 0.9487], ["Ti", 0.2291, 0.5082, 0.6018], ["Ti", 0.626, 0.231, 0.9354], ["O", 0.3154, 0.4405, 0.5665], ["O", 0.1768, 0.3125, 0.6109], ["O", 0.7706, 0.5432, 0.9516], ["Al", 0.1691, 0.613, 0.6974], ["O", 0.9872, 0.2999, 0.5595], ["O", 0.5655, 0.3678, 0.9293], ["Ti", 0.8337, 0.6212, 0.9137], ["O", 0.1392, 0.9141, 0.6621], ["O", 0.9454, 0.3984, 0.9798], ["Al", 0.0516, 0.1399, 0.8641], ["Al", 0.1853, 0.999, 0.7063], ["O", 0.8824, 0.2951, 0.7361], ["Ti", 0.0861, 0.6149, 0.5389], ["O", 0.0271, 0.9149, 0.5913]]}, "structure_after_r2scan": {"lattice_angstrom": [[12.272, 0.0, 0.0], [0.0, 12.272, 0.0], [0.0, 0.0, 33.14]], "sites_fractional": [["Ga", 0.941, 0.9473, 0.4615], ["Ga", 0.2485, 0.2811, 0.4734], ["Ga", 0.9504, 0.4669, 0.4621], ["Ga", 0.2461, 0.7163, 0.4721], ["Ga", 0.4787, 0.9935, 0.4387], ["Ga", 0.7618, 0.2538, 0.4675], ["Ga", 0.4699, 0.4661, 0.4571], ["Ga", 0.7389, 0.7623, 0.4635], ["Sb", 0.1148, 0.3768, 0.421], ["Sb", 0.3523, 0.1463, 0.4167], ["Sb", 0.1204, 0.8603, 0.4253], ["Sb", 0.3736, 0.6232, 0.4176], ["Sb", 0.6259, 0.3649, 0.4182], ["Sb", 0.8729, 0.1195, 0.419], ["Sb", 0.6304, 0.8772, 0.4092], ["Sb", 0.8592, 0.6219, 0.4189], ["Ga", 0.9996, 0.246, 0.372], ["Ga", 0.2397, 0.9931, 0.374], ["Ga", 0.9993, 0.7439, 0.3735], ["Ga", 0.2442, 0.499, 0.3717], ["Ga", 0.4973, 0.2483, 0.3701], ["Ga", 0.7543, 0.0077, 0.3677], ["Ga", 0.4977, 0.7475, 0.3693], ["Ga", 0.7448, 0.4965, 0.3706], ["Sb", 0.125, 0.125, 0.324], ["Sb", 0.375, 0.375, 0.324], ["Sb", 0.125, 0.625, 0.324], ["Sb", 0.375, 0.875, 0.324], ["Sb", 0.625, 0.125, 0.324], ["Sb", 0.875, 0.375, 0.324], ["Sb", 0.625, 0.625, 0.324], ["Sb", 0.875, 0.875, 0.324], ["Ga", 0.0, 0.0, 0.2777], ["Ga", 0.25, 0.25, 0.2777], ["Ga", 0.0, 0.5, 0.2777], ["Ga", 0.25, 0.75, 0.2777], ["Ga", 0.5, 0.0, 0.2777], ["Ga", 0.75, 0.25, 0.2777], ["Ga", 0.5, 0.5, 0.2777], ["Ga", 0.75, 0.75, 0.2777], ["Sb", 0.125, 0.375, 0.2314], ["Sb", 0.375, 0.125, 0.2314], ["Sb", 0.125, 0.875, 0.2314], ["Sb", 0.375, 0.625, 0.2314], ["Sb", 0.625, 0.375, 0.2314], ["Sb", 0.875, 0.125, 0.2314], ["Sb", 0.625, 0.875, 0.2314], ["Sb", 0.875, 0.625, 0.2314], ["Ga", 0.0, 0.25, 0.1852], ["Ga", 0.25, 0.0, 0.1852], ["Ga", 0.0, 0.75, 0.1852], ["Ga", 0.25, 0.5, 0.1852], ["Ga", 0.5, 0.25, 0.1852], ["Ga", 0.75, 0.0, 0.1852], ["Ga", 0.5, 0.75, 0.1852], ["Ga", 0.75, 0.5, 0.1852], ["Sb", 0.125, 0.125, 0.1389], ["Sb", 0.375, 0.375, 0.1389], ["Sb", 0.125, 0.625, 0.1389], ["Sb", 0.375, 0.875, 0.1389], ["Sb", 0.625, 0.125, 0.1389], ["Sb", 0.875, 0.375, 0.1389], ["Sb", 0.625, 0.625, 0.1389], ["Sb", 0.875, 0.875, 0.1389], ["Ga", 0.0062, 0.992, 0.0898], ["Ga", 0.2464, 0.2542, 0.0935], ["Ga", 0.0108, 0.4938, 0.092], ["Ga", 0.2432, 0.7562, 0.0912], ["Ga", 0.5088, 0.9954, 0.0924], ["Ga", 0.7493, 0.2496, 0.0924], ["Ga", 0.5107, 0.498, 0.0908], ["Ga", 0.7483, 0.7513, 0.0911], ["Sb", 0.1433, 0.3827, 0.0422], ["Sb", 0.3816, 0.1327, 0.0522], ["Sb", 0.1251, 0.8701, 0.0362], ["Sb", 0.3865, 0.6398, 0.0505], ["Sb", 0.6398, 0.3742, 0.0404], ["Sb", 0.8815, 0.1294, 0.0482], ["Sb", 0.6335, 0.8827, 0.0414], ["Sb", 0.8792, 0.6173, 0.0496], ["Ga", 0.0073, 0.2451, 0.0001], ["Ga", 0.2433, 0.0415, 0.0038], ["Ga", 0.0073, 0.7044, 0.9947], ["Ga", 0.302, 0.5062, 0.9992], ["Ga", 0.4687, 0.281, 0.0047], ["Ga", 0.7445, 0.0336, 0.9985], ["Ga", 0.48, 0.7782, 0.0004], ["Ga", 0.8112, 0.4659, 0.9978], ["O", 0.2612, 0.7076, 0.6822], ["O", 0.9097, 0.1059, 0.8728], ["O", 0.2696, 0.0707, 0.9447], ["Al", 0.25, 0.5442, 0.9108], ["O", 0.3214, 0.7546, 0.5242], ["O", 0.887, 0.7255, 0.956], ["Ti", 0.993, 0.5364, 0.6314], ["O", 0.9424, 0.9482, 0.8074], ["Ti", 0.0774, 0.989, 0.544], ["Al", 0.2711, 0.8347, 0.6587], ["O", 0.6948, 0.1975, 0.5121], ["O", 0.6663, 0.2773, 0.756], ["Ti", 0.5918, 0.4092, 0.7747], ["O", 0.9755, 0.5049, 0.5165], ["O", 0.627, 0.3382, 0.6733], ["O", 0.3484, 0.8157, 0.6139], ["Ti", 0.9107, 0.1638, 0.6962], ["O", 0.9632, 0.5228, 0.9098], ["Ti", 0.8999, 0.3964, 0.5454], ["O", 0.8379, 0.5748, 0.7815], ["O", 0.6878, 0.9666, 0.8477], ["Al", 0.2185, 0.7525, 0.8521], ["Al", 0.7985, 0.253, 0.7805], ["O", 0.3504, 0.589, 0.6235], ["O", 0.3181, 0.9366, 0.6935], ["O", 0.7356, 0.9598, 0.6567], ["Ti", 0.3431, 0.9005, 0.5195], ["Ti", 0.5336, 0.7496, 0.7341], ["O", 0.3927, 0.8643, 0.9699], ["O", 0.8041, 0.125, 0.7997], ["O", 0.8618, 0.8928, 0.8732], ["Ti", 0.1617, 0.4213, 0.7894], ["Al", 0.7338, 0.4972, 0.592], ["O", 0.4719, 0.9034, 0.824], ["O", 0.0362, 0.2782, 0.6854], ["O", 0.7679, 0.5292, 0.8665], ["Al", 0.0295, 0.5936, 0.87], ["O", 0.0786, 0.657, 0.7322], ["Al", 0.4974, 0.2421, 0.853], ["O", 0.564, 0.3612, 0.8382], ["Al", 0.1075, 0.774, 0.7634], ["O", 0.6318, 0.9634, 0.5917], ["Al", 0.1215, 0.8947, 0.898], ["O", 0.857, 0.3605, 0.4891], ["Ti", 0.8848, 0.8579, 0.9276], ["Al", 0.2728, 0.1948, 0.7401], ["O", 0.6637, 0.7194, 0.7502], ["O", 0.941, 0.0686, 0.7345], ["Al", 0.7204, 0.8678, 0.6169], ["O", 0.2046, 0.9551, 0.5217], ["Ti", 0.5862, 0.4723, 0.681], ["O", 0.4879, 0.9973, 0.6457], ["O", 0.5196, 0.8993, 0.7276], ["O", 0.1647, 0.1039, 0.7375], ["O", 0.6367, 0.4906, 0.7312], ["O", 0.9825, 0.0222, 0.5081], ["O", 0.0005, 0.7279, 0.7931], ["O", 0.6321, 0.5355, 0.8071], ["O", 0.0268, 0.8701, 0.9362], ["O", 0.0773, 0.1273, 0.8127], ["O", 0.9619, 0.0797, 0.6514], ["O", 0.8404, 0.8562, 0.4813], ["Al", 0.6272, 0.4827, 0.8575], ["O", 0.6167, 0.7286, 0.8378], ["Al", 0.8524, 0.4852, 0.824], ["Ti", 0.3935, 0.124, 0.9189], ["O", 0.2871, 0.2848, 0.6942], ["O", 0.7641, 0.2242, 0.9195], ["O", 0.8033, 0.7688, 0.8163], ["O", 0.2495, 0.5307, 0.795], ["O", 0.4372, 0.4566, 0.6804], ["O", 0.4485, 0.7041, 0.7781], ["O", 0.4585, 0.1876, 0.9597], ["O", 0.8242, 0.9942, 0.9479], ["Ti", 0.2322, 0.3317, 0.8846], ["O", 0.1378, 0.1489, 0.9921], ["Al", 0.1218, 0.244, 0.565], ["Ti", 0.4558, 0.016, 0.7058], ["Ti", 0.1705, 0.2498, 0.6608], ["O", 0.4559, 0.3897, 0.7582], ["O", 0.1317, 0.2238, 0.8971], ["O", 0.4353, 0.9528, 0.5569], ["O", 0.8231, 0.7996, 0.5959], ["O", 0.1685, 0.6258, 0.8779], ["Al", 0.4524, 0.4573, 0.9299], ["Al", 0.9583, 0.7764, 0.5914], ["Ti", 0.5851, 0.6887, 0.9137], ["O", 0.6232, 0.7059, 0.4896], ["O", 0.2829, 0.5304, 0.7162], ["O", 0.811, 0.358, 0.8137], ["Al", 0.3729, 0.5967, 0.6766], ["O", 0.0819, 0.493, 0.5828], ["O", 0.6003, 0.7843, 0.6237], ["Ti", 0.0733, 0.016, 0.6298], ["O", 0.3929, 0.9085, 0.4696], ["O", 0.2139, 0.6347, 0.5729], ["Al", 0.3438, 0.6948, 0.5815], ["Al", 0.385, 0.8679, 0.9181], ["O", 0.4008, 0.3997, 0.9793], ["O", 0.9349, 0.6984, 0.8744], ["O", 0.3434, 0.4413, 0.8911], ["O", 0.7694, 0.1666, 0.6826], ["O", 0.2559, 0.84, 0.8962], ["Al", 0.1235, 0.1268, 0.9391], ["O", 0.876, 0.4973, 0.5937], ["O", 0.1069, 0.0332, 0.8965], ["O", 0.7287, 0.7477, 0.9043], ["Ti", 0.0335, 0.0299, 0.7747], ["Al", 0.5705, 0.6262, 0.5262], ["Al", 0.3511, 0.4024, 0.7213], ["Ti", 0.5363, 0.0148, 0.8475], ["Ti", 0.6476, 0.2512, 0.5591], ["O", 0.5457, 0.5471, 0.8965], ["O", 0.156, 0.6103, 0.491], ["Ti", 0.6442, 0.0657, 0.6436], ["O", 0.4381, 0.9915, 0.8968], ["O", 0.0108, 0.7255, 0.5457], ["O", 0.7407, 0.3742, 0.5641], ["O", 0.1595, 0.4323, 0.9244], ["Al", 0.3236, 0.6519, 0.7943], ["O", 0.3538, 0.6907, 0.845], ["O", 0.5569, 0.1554, 0.8908], ["O", 0.1815, 0.1031, 0.6585], ["O", 0.6726, 0.6002, 0.5633], ["Al", 0.0378, 0.4748, 0.9517], ["O", 0.1123, 0.9092, 0.7462], ["Al", 0.9687, 0.386, 0.714], ["Ti", 0.4983, 0.9051, 0.6034], ["O", 0.2502, 0.3245, 0.7635], ["O", 0.5721, 0.1189, 0.6933], ["Al", 0.4781, 0.7636, 0.8349], ["O", 0.4973, 0.1315, 0.8192], ["O", 0.5007, 0.5075, 0.5116], ["Al", 0.4214, 0.3969, 0.5339], ["O", 0.5627, 0.692, 0.9649], ["O", 0.1963, 0.2413, 0.5215], ["Al", 0.6558, 0.2303, 0.7056], ["Al", 0.8316, 0.0266, 0.8351], ["O", 0.4847, 0.6749, 0.5682], ["O", 0.1035, 0.1026, 0.5809], ["O", 0.1648, 0.3609, 0.8395], ["O", 0.22, 0.7505, 0.7947], ["O", 0.3862, 0.1114, 0.7377], ["O", 0.0904, 0.8299, 0.8527], ["Al", 0.7171, 0.6627, 0.795], ["O", 0.3605, 0.2327, 0.8788], ["O", 0.6513, 0.1372, 0.9803], ["O", 0.6452, 0.5411, 0.6329], ["Al", 0.7239, 0.8223, 0.855], ["O", 0.4836, 0.7831, 0.8942], ["O", 0.0903, 0.5937, 0.974], ["O", 0.0403, 0.4562, 0.7531], ["Al", 0.8645, 0.1261, 0.9232], ["O", 0.5141, 0.3066, 0.5547], ["O", 0.6637, 0.1713, 0.6053], ["O", 0.9321, 0.4818, 0.6778], ["O", 0.0001, 0.5209, 0.825], ["O", 0.3435, 0.5743, 0.9485], ["Al", 0.9424, 0.8057, 0.8336], ["O", 0.494, 0.663, 0.691], ["O", 0.3732, 0.3654, 0.484], ["O", 0.1424, 0.5173, 0.6548], ["Al", 0.5913, 0.6544, 0.6044], ["Al", 0.9816, 0.5943, 0.7726], ["O", 0.9948, 0.6798, 0.6293], ["O", 0.9808, 0.1704, 0.9486], ["Ti", 0.2291, 0.5002, 0.6013], ["Ti", 0.626, 0.2235, 0.9354], ["O", 0.3158, 0.4336, 0.5659], ["O", 0.1759, 0.3035, 0.6107], ["O", 0.7686, 0.5367, 0.9508], ["Al", 0.1685, 0.6026, 0.6969], ["O", 0.9855, 0.2912, 0.5597], ["O", 0.5634, 0.3594, 0.9293], ["Ti", 0.8331, 0.6138, 0.9132], ["O", 0.1389, 0.9043, 0.662], ["O", 0.9431, 0.393, 0.9798], ["Al", 0.0507, 0.1312, 0.8637], ["Al", 0.1856, 0.9878, 0.7064], ["O", 0.8836, 0.2853, 0.7359], ["Ti", 0.0861, 0.6056, 0.5384], ["O", 0.0318, 0.9068, 0.5902]]}, "definitions": "The barrier for holes is the channel's valence edge less the insulator's, and that for electrons is the insulator's conduction edge less the channel's. By our own rule, the glass's valence edge passes over one filled level for every 20 anions, which in oxides usually puts it 0.2 to 0.7 eV under the highest, and with nitrogen can put it further. Its conduction edge passes over up to as many empty levels that are spread over fewer than ten atoms.", "run_times": ["r²SCAN and HSE06 on the channel's crystal in our DFT code (8 atoms): 64 s on 16 vCPUs (AMD EPYC).", "melt, quench and vibrations of the glass with PET-MAD, 6 runs (116 atoms): 2,642 to 3,675 s each on 4 vCPUs (AMD EPYC).", "r²SCAN relaxation of the glass in our DFT code, 6 runs (116 atoms): 158 to 396 s each on 16 vCPUs (AMD EPYC, Intel Xeon).", "levels of the glass in our DFT code, once with HSE06 and twice with dielectric-dependent PBE0, 6 runs (116 atoms): 231 to 496 s each on 16 vCPUs (AMD EPYC, Intel Xeon).", "melt and quench of the insulator on the channel with PET-MAD, 10 runs (270 atoms): 803 to 1,779 s each on 16 vCPUs (AMD EPYC, Intel Xeon).", "r²SCAN relaxation of the stack in our DFT code, 10 runs (270 atoms): 273 to 785 s each on 16 vCPUs (AMD EPYC, Intel Xeon)."]}